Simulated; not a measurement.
{"material": "amorphous SiO₂/largely crystalline HfO₂ with an oxide layer of Y, at 3.6×10¹⁴ cations/cm²", "family": "thinner and thicker dipole layers between amorphous silica and largely crystalline hafnia", "design": {"dopant": "Y", "codopant": null, "share": 50, "cations": 4}, "added_cations_1e14_per_cm2": {"Y": 3.63}, "method": "Learned potentials made this structure. NEP89 quenched the two films, and PET-MAD relaxed them, and then, with every mass set to 25 u, melted the middle of the stack at 5000 K, held it at 3200 K for 4.5 ps, cooled it to 1400 K in 9 ps and then to 100 K, and relaxed it. r²SCAN at 500 eV (PAW, Γ point, dipole correction) then relaxed it for up to 12 steps, towards 0.12 eV/Å. Atoms tagged 0 stayed where the potentials put them, and those tagged 2 moved as one body. The undoped stacks' and crystalline oxides' values were calculated beforehand in the DFT code, with the same PAW files. A threshold shift is the vacuum step of a blank, which is the same stack with a layer of HfO₂, less this stack's. The blank's layer has as many cations as this one. What HSE06 adds to the blank is taken from a blank with eight. No cell was tested for whether bonds still join the silica to the hafnia.", "check_against_measurements": "At this dose the method failed its check. With La, Al and Y, mean shifts from the blank were 0.165 V off, where predicting no shift gives 0.166, though the three came out in the measured order. From the stack with no layer, which wasn't the check's zero, they were 0.05 V off. The measured values were interpolated or scaled from other doses, and the other elements and quantities are unchecked at this one. Measured with Y alone, in other stacks: −0.14 V for 0.1 nm of its oxide, and −0.22 V for 0.7 nm (Zheng et al., IEEE Transactions on Electron Devices, 2022).", "limits": "There is no silicon channel, gate metal or fixed charge, and the layer was put at the interface by hand. The potentials have no explicit long-range electrostatics. PET-MAD's energies favour large dipoles more than r²SCAN's do, so it probably exaggerates differences between layers. The slab's free faces can set its gap. The melt's height is fixed by an assumed volume for each oxide, which the added thickness mostly repeats.", "note": "This is one small glass. Its step scatters from glass to glass by 0.6 to 1.2 V, depending on the layer, so only the mean of many is a prediction. A state's shares are as the DFT code divides it among the atoms, and another division would give other shares.", "zero_of_the_shifts": "The blank only adds HfO₂ to HfO₂, which should shift nothing, yet its vacuum step lies 0.21 ± 0.05 V from that of the stack with no layer, for an unknown cause. So the zero of these shifts is unsure by about that much, and those from the blank were mostly more negative than the measured ones. This layer's mean shift is negative from the blank and positive from the stack with no layer, so the calculation doesn't show which way it moves a threshold.", "threshold_shift_of_all_cells_V": {"mean": -0.165, "standard_error": 0.071, "cells": 128, "mean_from_the_stack_with_no_layer": 0.048}, "r2SCAN": {"vacuum_step_hafnia_less_silica_eV": -1.586, "slab_gap_eV": 4.148, "highest_filled_state_shares": {"O": 0.94, "Si": 0.04, "Hf": 0.0, "Y": 0.02}, "lowest_empty_state_shares": {"O": 0.42, "Si": 0.0, "Hf": 0.52, "Y": 0.06}, "threshold_shift_V": 0.6, "largest_force_left_eV_per_angstrom": 0.078, "dopants": {"Y": {"effective_coordination_number": 5.06, "oxygen_bond_angstrom": 2.279, "share_of_its_oxygens_on_Si": 0.37, "share_of_its_oxygens_on_Hf": 0.68}}, "Si_O_Si_bridges": 40, "oxygens_on_one_Si": 16, "O_O_bonds": 0}, "structure_from_the_learned_potentials": {"cell_angstrom": [10.5, 10.5, 28.0], "elements": "O O Si O O O O O O Si Si O Si Si Si O O O Si O O O Si O O O Si Si O O Si O O O Si O Si O O Si O O O O O Si O Si O Si Si O O Si Si Si O O O O O Si O O O O Si Si O O O O Hf Hf O Hf O O Hf O Hf O O Hf Hf O Hf O Hf O O O O O O Hf O O O O O Hf O Hf O O Hf Hf O O Hf O O O O O O O O O Hf O O O O Hf O O Hf Hf Hf O O Hf O Hf Hf O O O O O Hf O O O O Y O Y O O Y Y", "tags": "1000010001111101010001000001111010010001110111011001110010010001001010101112121211112221212222111111221111212121222121221211221211112222222211221111111111", "positions_angstrom": [[3.869, 8.859, 11.677], [2.27, 1.735, 8.437], [4.449, 5.534, 6.239], [8.019, 7.15, 5.246], [8.524, 3.012, 6.471], [9.415, 6.151, 9.695], [5.318, 6.712, 5.498], [0.569, 9.319, 8.686], [6.514, 10.289, 7.737], [2.909, 0.747, 9.65], [2.621, 8.022, 12.249], [5.744, 8.912, 9.75], [6.48, 1.557, 14.511], [2.174, 8.164, 15.297], [6.81, 8.898, 8.554], [0.074, 0.675, 18.966], [5.598, 1.404, 5.874], [8.349, 8.996, 9.236], [6.651, 0.181, 6.138], [6.735, 7.722, 7.444], [9.37, 0.597, 7.89], [8.541, 8.941, 12.969], [8.494, 4.187, 7.584], [1.124, 5.967, 8.362], [9.398, 8.479, 6.937], [2.342, 7.92, 7.215], [1.857, 1.486, 6.849], [7.982, 3.868, 13.139], [1.81, 0.772, 10.863], [7.27, 2.451, 13.415], [6.122, 5.242, 11.404], [7.057, 4.287, 8.284], [1.532, 4.139, 13.023], [2.818, 5.676, 6.145], [5.484, 4.293, 8.628], [10.451, 0.764, 12.89], [4.62, 2.615, 6.371], [8.17, 0.663, 5.702], [8.886, 5.684, 7.167], [5.027, 9.738, 10.958], [3.299, 9.3, 15.588], [10.102, 6.119, 12.48], [1.88, 10.378, 6.617], [1.372, 9.06, 12.213], [7.459, 4.325, 11.686], [10.449, 5.028, 9.249], [4.791, 5.529, 7.834], [0.196, 4.695, 12.163], [4.374, 0.679, 10.445], [1.972, 9.331, 7.85], [1.638, 6.504, 6.895], [5.033, 5.113, 12.618], [6.452, 8.002, 14.156], [6.999, 9.279, 13.345], [9.27, 1.555, 6.567], [6.573, 7.714, 5.824], [2.531, 6.559, 11.634], [0.367, 1.914, 6.29], [4.869, 4.063, 5.639], [5.292, 4.513, 10.19], [4.868, 2.918, 7.973], [9.285, 6.987, 6.285], [3.149, 9.836, 8.842], [6.152, 9.914, 12.109], [9.59, 3.572, 8.612], [6.321, 9.27, 5.352], [1.367, 0.188, 12.327], [9.541, 9.507, 8.193], [2.785, 7.461, 13.858], [3.066, 2.214, 6.052], [0.585, 4.366, 10.619], [0.346, 6.641, 5.894], [5.051, 6.898, 18.175], [8.169, 4.642, 18.598], [1.663, 0.386, 16.968], [3.134, 0.725, 21.216], [6.635, 0.564, 19.091], [8.384, 9.817, 20.738], [2.426, 4.78, 16.719], [6.633, 7.412, 22.751], [1.518, 9.73, 18.599], [2.078, 2.568, 15.558], [9.836, 5.888, 18.991], [3.217, 5.386, 13.199], [10.134, 5.973, 21.228], [3.13, 4.598, 22.701], [8.387, 3.308, 22.324], [0.478, 4.749, 16.627], [4.885, 8.56, 22.322], [6.222, 8.582, 18.206], [1.385, 7.089, 20.935], [4.883, 1.843, 20.931], [4.884, 7.091, 20.933], [3.132, 9.849, 22.684], [8.509, 0.04, 17.028], [7.573, 1.719, 17.631], [10.13, 1.689, 15.532], [1.874, 6.938, 16.391], [9.653, 3.573, 12.958], [0.062, 8.38, 18.205], [10.132, 7.411, 22.75], [3.134, 5.972, 21.228], [3.151, 0.583, 19.217], [0.615, 2.103, 17.381], [3.42, 4.95, 15.07], [9.183, 2.881, 18.035], [6.633, 5.975, 21.225], [3.348, 0.821, 15.536], [10.138, 2.158, 22.744], [6.695, 6.715, 11.202], [8.384, 8.562, 22.323], [7.716, 5.048, 14.202], [8.389, 4.567, 20.745], [1.388, 1.842, 20.926], [1.38, 9.814, 20.737], [8.376, 5.55, 16.87], [6.636, 9.854, 22.694], [3.53, 8.471, 18.459], [4.89, 9.815, 20.738], [10.139, 4.601, 22.702], [10.21, 6.602, 17.118], [3.134, 2.155, 22.751], [8.782, 7.86, 16.132], [3.705, 5.313, 18.317], [4.88, 4.565, 20.745], [4.884, 3.308, 22.326], [6.904, 2.216, 15.906], [6.635, 4.601, 22.696], [7.278, 6.601, 15.371], [4.828, 10.059, 18.551], [0.728, 2.329, 14.038], [7.182, 0.05, 14.41], [8.383, 7.092, 20.933], [10.136, 0.723, 21.218], [6.634, 2.161, 22.747], [1.384, 8.558, 22.322], [6.634, 0.726, 21.219], [3.137, 7.409, 22.754], [10.134, 9.852, 22.693], [8.386, 1.842, 20.931], [6.615, 5.976, 19.136], [2.288, 3.117, 18.008], [1.387, 3.307, 22.324], [1.384, 4.563, 20.743], [6.53, 3.319, 18.485], [5.635, 6.425, 16.417], [2.254, 0.883, 13.55], [8.735, 7.332, 11.299], [4.895, 1.392, 14.385], [4.373, 3.144, 18.872], [0.75, 8.826, 15.018], [4.61, 0.986, 17.14], [9.445, 9.927, 14.986], [8.362, 9.081, 18.508]]}, "structure_after_r2SCAN": {"cell_angstrom": [10.5, 10.5, 28.0], "elements": "O O Si O O O O O O Si Si O Si Si Si O O O Si O O O Si O O O Si Si O O Si O O O Si O Si O O Si O O O O O Si O Si O Si Si O O Si Si Si O O O O O Si O O O O Si Si O O O O Hf Hf O Hf O O Hf O Hf O O Hf Hf O Hf O Hf O O O O O O Hf O O O O O Hf O Hf O O Hf Hf O O Hf O O O O O O O O O Hf O O O O Hf O O Hf Hf Hf O O Hf O Hf Hf O O O O O Hf O O O O Y O Y O O Y Y", "tags": "1000010001111101010001000001111010010001110111011001110010010001001010101112121211112221212222111111221111212121222121221211221211112222222211221111111111", "positions_angstrom": [[3.948, 9.006, 11.688], [2.27, 1.735, 8.437], [4.449, 5.534, 6.239], [8.019, 7.15, 5.246], [8.524, 3.012, 6.471], [9.428, 6.129, 9.67], [5.318, 6.712, 5.498], [0.569, 9.319, 8.686], [6.514, 10.289, 7.737], [2.952, 0.768, 9.614], [2.719, 8.093, 12.159], [5.715, 8.923, 9.713], [6.617, 1.67, 14.334], [2.345, 8.275, 15.18], [6.81, 8.898, 8.554], [0.254, 0.811, 18.768], [5.598, 1.404, 5.874], [8.348, 8.998, 9.229], [6.651, 0.181, 6.138], [6.735, 7.722, 7.444], [9.37, 0.597, 7.89], [8.661, 9.042, 12.823], [8.494, 4.187, 7.584], [1.124, 5.967, 8.362], [9.398, 8.479, 6.937], [2.342, 7.92, 7.215], [1.857, 1.486, 6.849], [8.118, 3.967, 12.98], [1.87, 0.825, 10.826], [7.395, 2.554, 13.224], [6.223, 5.315, 11.314], [7.057, 4.287, 8.284], [1.685, 4.241, 12.929], [2.818, 5.676, 6.145], [5.484, 4.293, 8.628], [10.544, 0.815, 12.842], [4.62, 2.615, 6.371], [8.17, 0.663, 5.702], [8.886, 5.684, 7.167], [5.09, 9.834, 10.9], [3.475, 9.411, 15.435], [10.288, 6.227, 12.406], [1.88, 10.378, 6.617], [1.44, 9.094, 12.13], [7.607, 4.443, 11.528], [10.466, 5.018, 9.217], [4.791, 5.529, 7.834], [0.346, 4.788, 12.09], [4.433, 0.756, 10.356], [1.972, 9.331, 7.85], [1.638, 6.504, 6.895], [5.219, 5.2, 12.594], [6.57, 8.117, 13.992], [7.125, 9.401, 13.2], [9.27, 1.555, 6.567], [6.573, 7.714, 5.824], [2.695, 6.64, 11.52], [0.367, 1.914, 6.29], [4.869, 4.063, 5.639], [5.318, 4.528, 10.192], [4.868, 2.918, 7.973], [9.285, 6.987, 6.285], [3.149, 9.836, 8.842], [6.273, 10.05, 11.978], [9.59, 3.572, 8.612], [6.321, 9.27, 5.352], [1.446, 0.218, 12.272], [9.541, 9.507, 8.193], [2.905, 7.534, 13.756], [3.066, 2.214, 6.052], [0.673, 4.388, 10.556], [0.346, 6.641, 5.894], [5.207, 7.034, 18.008], [8.347, 4.783, 18.38], [1.838, 0.515, 16.78], [3.32, 0.852, 20.99], [6.808, 0.7, 18.872], [8.569, 9.944, 20.511], [2.577, 4.921, 16.581], [6.818, 7.539, 22.525], [1.707, 9.835, 18.39], [2.249, 2.688, 15.378], [10.01, 6.038, 18.761], [3.382, 5.477, 13.095], [10.319, 6.1, 21.001], [3.315, 4.726, 22.475], [8.573, 3.435, 22.098], [0.637, 4.898, 16.407], [5.071, 8.687, 22.095], [6.369, 8.718, 17.995], [1.571, 7.216, 20.709], [5.068, 1.971, 20.704], [5.07, 7.218, 20.707], [3.317, 9.976, 22.458], [8.674, 0.173, 16.84], [7.752, 1.861, 17.432], [10.28, 1.825, 15.411], [2.077, 7.069, 16.288], [9.785, 3.676, 12.852], [0.218, 8.53, 17.993], [10.318, 7.538, 22.524], [3.32, 6.099, 21.001], [3.33, 0.735, 19.0], [0.778, 2.222, 17.23], [3.606, 5.056, 14.957], [9.356, 3.024, 17.849], [6.819, 6.102, 20.998], [3.497, 0.944, 15.362], [10.323, 2.286, 22.518], [6.749, 6.796, 11.064], [8.57, 8.69, 22.096], [7.854, 5.165, 14.021], [8.574, 4.694, 20.518], [1.574, 1.97, 20.699], [1.565, 9.942, 20.511], [8.548, 5.675, 16.646], [6.822, 9.982, 22.467], [3.668, 8.634, 18.278], [5.075, 9.943, 20.512], [10.324, 4.728, 22.476], [10.372, 6.757, 16.892], [3.32, 2.282, 22.525], [8.89, 8.004, 15.946], [3.856, 5.462, 18.182], [5.065, 4.692, 20.519], [5.069, 3.435, 22.1], [7.049, 2.349, 15.717], [6.82, 4.729, 22.469], [7.407, 6.713, 15.197], [4.999, 10.203, 18.331], [0.868, 2.43, 13.919], [7.323, 0.166, 14.265], [8.568, 7.219, 20.707], [10.321, 0.851, 20.992], [6.819, 2.288, 22.521], [1.57, 8.686, 22.096], [6.819, 0.853, 20.993], [3.322, 7.536, 22.527], [10.319, 9.98, 22.466], [8.571, 1.97, 20.705], [6.802, 6.124, 18.917], [2.45, 3.252, 17.831], [1.572, 3.434, 22.097], [1.57, 4.69, 20.516], [6.713, 3.459, 18.28], [5.777, 6.545, 16.254], [2.362, 0.921, 13.46], [8.81, 7.351, 11.243], [5.033, 1.504, 14.186], [4.556, 3.25, 18.653], [0.899, 8.903, 14.933], [4.782, 1.156, 16.947], [9.591, 10.034, 14.83], [8.515, 9.197, 18.295]]}, "run_times": ["melt and quench of 2 cells with the learned potential PET-MAD, 64 runs (154 atoms): 2,004 to 4,438 s each on 4 vCPUs (AMD EPYC, Intel Xeon).", "r²SCAN relaxation, 128 runs (154 atoms): 98 to 738 s each on 16 vCPUs (AMD EPYC, Intel Xeon).", "HSE06 single point, 4 runs (154 atoms): 364 to 607 s each on 16 vCPUs (AMD EPYC)."]}